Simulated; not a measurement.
{"formula": "AgIn2GaSn", "space_group": "P4/nmm", "property": "orbital make-up of the electronic states", "method": {"name": "r²SCAN, with Löwdin's projections of the states", "program": "our DFT code", "known_error": "In our tests on 61 crystals, our DFT code and VASP agreed within 0.05 eV on a centre and 1 point on a share nine times in ten, but another choice of orbitals often changes a share by 10 to 60% of itself, and typically moves a centre by 0.1 eV, or by 0.3 for an early metal's d and 0.7 for a metal's p."}, "notes": ["Our DFT code projects the states on free atoms' orbitals, made orthogonal by Löwdin's method, and our own script averages over energy, so counts and shares are approximate.", "A shell's centre is the mean energy of the middle 80% of its filled states, over all its element's atoms, and its marks are the means around their 10% and 90% points. Its count includes its share of the bonds, so a formally empty shell has one too.", "Energies are from the Fermi level, and states are counted down to −12 eV, or −17 for In 5s, In 5p, Ga 4s, Ga 4p, Sn 5s and Sn 5p. A shell may have gaps between its marks, so its centre is a mean and needn't be a level. Weight in a distant band can pull a mark far out, and the centre too.", "Densities of states are of both spins, and are converged to about 5%, except beside narrow peaks and in dips. Those at the Fermi level are averaged over about 0.1 eV, so beside a steep edge they take in its tail.", "The rest of the states lies in shells that aren't named, such as most elements' outer s, or in no orbital, as between the atoms. Most metals' empty p shells aren't projected on, so their neighbours' counts and shares take in part of that weight.", "These states are calculated without spin–orbit coupling, which would split In 5p and Sn 5p.", "The remaining notes are on the crystal's structure and ground state.", "r²SCAN puts grey tin, the reference for Sn, about 0.1 eV per atom too far below white tin, the metal (against the real difference in Mehl et al., arXiv:2010.07168). So a metal's formation energy can be about 0.1 eV too high for each Sn atom, as our fit to measured intermetallics also finds, with a wide scatter. That changes its energy above the hull only where elemental Sn is a competing phase."], "structure": {"origin_choice": 2, "cell": {"a": 3.934, "c": 14.995}, "sites": [["Ag", "2c", 0.25, 0.25, 0.4449], ["In", "2c", 0.25, 0.25, 0.2508], ["In", "2c", 0.25, 0.25, 0.6312], ["Ga", "2a", 0.75, 0.25, 0], ["Sn", "2c", 0.25, 0.25, 0.8459]], "relaxed_in": "r²SCAN", "starting_structure": "a calculated one from the Alexandria database"}, "values": {"filled_shells": {"Ag 4d": {"electrons_per_atom": 9.8, "centre_eV": -5.17, "lower_mark_eV": -5.9, "upper_mark_eV": -4.4}, "In 5s": {"electrons_per_atom": 1.3, "centre_eV": -4.97, "lower_mark_eV": -8.6, "upper_mark_eV": -1.2}, "In 5p": {"electrons_per_atom": 1.9, "centre_eV": -3.57, "lower_mark_eV": -8.1, "upper_mark_eV": -0.6}, "Ga 4s": {"electrons_per_atom": 1.3, "centre_eV": -5.49, "lower_mark_eV": -9.8, "upper_mark_eV": -1.3}, "Ga 4p": {"electrons_per_atom": 1.8, "centre_eV": -4.0, "lower_mark_eV": -9.1, "upper_mark_eV": -0.6}, "Sn 5s": {"electrons_per_atom": 1.5, "centre_eV": -6.64, "lower_mark_eV": -10.0, "upper_mark_eV": -1.7}, "Sn 5p": {"electrons_per_atom": 2.3, "centre_eV": -3.36, "lower_mark_eV": -7.8, "upper_mark_eV": -0.6}}, "states_at_the_fermi_level_per_eV_per_atom": 0.4, "mean_states_per_eV_per_atom_in_ranges_from_the_fermi_level": {"−1.5 to 0 eV": 0.4, "−0.3 to 0 eV": 0.4, "0 to 0.3 eV": 0.43, "0 to 1.5 eV": 0.43}, "shares_at_the_fermi_level_percent": {"In 5p": 36, "Sn 5p": 19, "Ga 4p": 16, "In 5s": 10, "Sn 5s": 4, "Ga 4s": 4, "Ag 4d": 3, "the rest": 8}, "states_at_the_fermi_level_per_eV_per_atom_of_its_element": {"Ag 4d": 0.054, "In 5s": 0.1, "In 5p": 0.36, "Ga 4s": 0.074, "Ga 4p": 0.31, "Sn 5s": 0.077, "Sn 5p": 0.38}}, "ground_state": {"method": "r²SCAN", "program": "our DFT code", "energy_above_hull_meV_per_atom": 137, "magnetic_order": "none"}, "notes_on_the_results": {"notes": ["Within 1.5 eV of the Fermi level the density of states, per eV and atom and averaged over about 0.1 eV, is highest (0.49) at +0.60 eV. Within 1.5 eV of the Fermi level it is lowest (0.37) at −0.40 eV."]}, "run_times": {"this_property": ["Our DFT code, r²SCAN single point with density of states (10 atoms, 243 k-points, 1,445-point k-mesh for the density of states): 11 s on 16 vCPUs (AMD EPYC)."]}}